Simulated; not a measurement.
{"formula": "V4Co5Sb5", "space_group": "I-4", "property": "elastic stiffness", "method": {"name": "r²SCAN, from the stresses under strains of about 1% with the atoms relaxed, at 0 K", "program": "dft", "known_error": "In our tests of r²SCAN on semiconductors and insulators without moments, the bulk modulus was typically 6% from the measured one (167 crystals), and the shear modulus 4%, mostly too high (57)."}, "notes": ["The constants are the independent ones, in Voigt's notation, with x along a and y in the plane of a and b.", "The first three moduli are a polycrystal's, as Hill's means of Reuss's and Voigt's bounds, and they give the sound speeds and the Debye temperature. The hydrostatic bulk modulus is a single crystal's, in the limit of zero pressure. The minimum conductivity is Cahill's estimate of what vibrations alone would carry in the same solid fully disordered, at high temperature, and isn't the crystal's.", "An elastically stable crystal can still have unstable vibrations.", "The values leave out spin–orbit coupling."], "caution": "The crystal's structure or ground state is in some doubt; see the notes after the results.", "structure": {"cell": {"a": 9.026, "c": 5.747}, "sites": [["V", "8g", 0.0972, 0.2005, 0.2585], ["Co", "2a", 0, 0, 0], ["Co", "8g", 0.1072, 0.7149, 0.473], ["Sb", "2c", 0, 0.5, 0.25], ["Sb", "8g", 0.0885, 0.2169, 0.7608]], "relaxed_in": "r²SCAN", "starting_structure": "a calculated one from the Open Quantum Materials Database"}, "values": {"bulk_modulus_GPa": 152, "shear_modulus_GPa": 74.2, "young_modulus_GPa": 191, "poisson_ratio": 0.29, "elastically_stable": true, "elastic_constants_GPa": {"C11": 251, "C12": 101, "C13": 100, "C33": 262, "C44": 72.5, "C66": 71.6, "C16": 0.6}, "density_g_per_cm3": 7.85, "hydrostatic_bulk_modulus_GPa": 152, "bulk_modulus_bounds_GPa": [152, 152], "shear_modulus_bounds_GPa": [74.1, 74.2], "universal_anisotropy_index": 0.01, "bulk_over_shear_modulus": 2.05, "young_moduli_along_x_y_z_GPa": [195, 195, 205], "linear_compressibilities_along_x_y_z_per_TPa": [2.24, 2.24, 2.1], "longitudinal_sound_speed_km_per_s": 5.65, "transverse_sound_speed_km_per_s": 3.07, "mean_sound_speed_km_per_s": 3.43, "debye_temperature_K": 399, "minimum_lattice_thermal_conductivity_W_per_m_K": 1.0}, "ground_state": {"method": "r²SCAN", "program": "dft", "energy_above_hull_meV_per_atom": 0, "magnetic_order": "none"}, "notes_on_the_results": {"notes": ["The remaining notes are on the crystal's structure and ground state.", "Without spin–orbit coupling, a narrow gap in r²SCAN of a compound of Sb, Te, Hg or Tl can be too wide as well as too narrow."]}, "run_times": {"this_property": ["r²SCAN relaxation in a fixed cell for the elastic constants, 5 runs (14 atoms, 256 k-points): from 16 s (1 step) to 84 s (4 steps) on 16 vCPUs (AMD EPYC), summing to 4.8 min."]}}